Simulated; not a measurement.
{"formula": "TbTaO4", "space_group": "P2/c", "property": "Seebeck coefficient against doping and temperature", "of": {"carriers": "electrons"}, "method": {"name": "Boltzmann equation at a constant relaxation time, on HSE06's bands without spin–orbit coupling, as our own script fitted them to its levels and r²SCAN's", "program": "Our DFT code and BoltzTraP2 26.3.1", "known_error": "In our only tests with gaps over 1 eV in r²SCAN, on three oxides and TiCoSb, whose gaps reach 2.2 eV, it fell short of all 14 measured coefficients, typically by a third. Those tests were with spin–orbit coupling."}, "notes": ["BoltzTraP2 interpolated the bands from 242 k-points that symmetry leaves distinct, and misses further points near the edges by about 1 meV.", "Each mass is that of one parabolic band with as many electrons and the same conductivity or Seebeck coefficient.", "The values without an axis are for grains of all orientations side by side. In so low a symmetry the axes are the conductivity's principal ones, which are found anew at each doping and temperature.", "While one sign of carrier conducts, the coefficient depends on how the relaxation time changes with energy, and not on its length. The second set of values has scattering in proportion to the density of states, which in doped crystals missed measurements by more, nearly always falling short, and sometimes had the wrong sign.", "Doping only moves the Fermi level in the static crystal's bands, which is crude at 10²¹ per cm³. Phonon drag and polarons are left out, and whether the crystal can be so doped or so heated isn't calculated.", "The remaining notes are on the crystal's structure and ground state.", "Tb is calculated as trivalent, with its 4f electrons held in the core, so their moment and levels are left out. Its PAW file is pslibrary's, regenerated with an added f projector that was set by agreement with VASP.", "Tb's filled 4f level can really lie above the anions' bands, and narrow the gap greatly.", "The gap in r²SCAN is usually too narrow, unless a real 4f level lies inside it.", "The ground state's values with spin–orbit coupling are our DFT code's without it, plus the changes that VASP finds in r²SCAN, since our DFT code can't add it with our PAW files that hold 4f electrons in the core."], "caution": "Some of these results are doubtful; see the notes after them.", "values": {"net_doping_per_cm3": [1e+18, 1e+19, 1e+20, 1e+21], "seebeck_coefficient_microvolt_per_K": {"300 K": [-620, -423, -231, -76], "600 K": [-711, -513, -317, -138], "900 K": [-764, -566, -368, -180]}, "seebeck_coefficient_with_scattering_by_density_of_states_microvolt_per_K": {"300 K": [-564, -367, -180, -30], "600 K": [-650, -452, -256, -76], "900 K": [-701, -502, -305, -117]}, "seebeck_coefficient_by_axis_microvolt_per_K": {"best conducting": {"300 K": [-620, -422, -230, -80], "600 K": [-713, -515, -318, -140], "900 K": [-763, -565, -368, -178]}, "second": {"300 K": [-624, -427, -235, -72], "600 K": [-717, -519, -323, -146], "900 K": [-776, -578, -381, -195]}, "third": {"300 K": [-617, -420, -227, -72], "600 K": [-702, -504, -308, -126], "900 K": [-750, -552, -354, -164]}}, "conductivity_over_relaxation_time_1e18_per_ohm_m_s": {"300 K": [0.017, 0.17, 1.7, 14], "600 K": [0.014, 0.14, 1.4, 12], "900 K": [0.011, 0.11, 1.1, 9.9]}, "conductivity_over_relaxation_time_by_axis_1e18_per_ohm_m_s": {"best conducting": {"300 K": [0.025, 0.25, 2.5, 21], "600 K": [0.021, 0.21, 2.1, 18], "900 K": [0.017, 0.17, 1.7, 15]}, "second": {"300 K": [0.013, 0.13, 1.3, 11], "600 K": [0.011, 0.11, 1.1, 9.6], "900 K": [0.0092, 0.092, 0.91, 8.3]}, "third": {"300 K": [0.012, 0.12, 1.2, 10], "600 K": [0.01, 0.1, 0.98, 8.1], "900 K": [0.0076, 0.075, 0.74, 6.3]}}, "fermi_level_above_the_conduction_band_bottom_eV": {"300 K": [-0.12, -0.06, 0.0, 0.12], "600 K": [-0.3, -0.19, -0.06, 0.09], "900 K": [-0.52, -0.34, -0.15, 0.05]}, "conductivity_mass_in_electron_masses": {"300 K": [1.7, 1.7, 1.7, 2.0], "600 K": [2.0, 2.0, 2.0, 2.3], "900 K": [2.5, 2.5, 2.5, 2.9]}, "seebeck_mass_in_electron_masses": {"300 K": [2.7, 2.7, 2.7, 2.6], "600 K": [2.7, 2.7, 2.7, 2.7], "900 K": [2.7, 2.7, 2.7, 2.7]}, "highest_power_factor_over_relaxation_time_1e10_W_per_m_K2_s": {"300 K": 11, "600 K": 24, "900 K": 32}, "doping_at_that_power_factor_per_cm3": {"300 K": 3e+20, "600 K": 7e+20, "900 K": 1e+21}, "seebeck_coefficient_at_that_power_factor_microvolt_per_K": {"300 K": -142, "600 K": -160, "900 K": -180}, "gap_of_these_bands_eV": 5.68}, "structure": {"cell": {"a": 5.13, "b": 5.462, "c": 5.323, "beta": 96.57}, "sites": [["Tb", "2e", 0, 0.2352, 0.25], ["Ta", "2f", 0.5, 0.6945, 0.25], ["O", "4g", 0.252, 0.0838, 0.6008], ["O", "4g", 0.2684, 0.4381, 0.9902]], "relaxed_in": "r²SCAN", "starting_structure": "a calculated one from the Materials Project"}, "ground_state": {"method": "r²SCAN", "program": "our DFT code", "energy_above_hull_meV_per_atom": 0, "magnetic_order_without_4f_moments": "none"}, "notes_on_the_results": {"notes": ["The bands are r²SCAN's, corrected by a fit to HSE06's own levels at 65 k-points. Near the edges the fit misses a point that is left out of it by about 4 meV, on average.", "The bands have a gap of 5.68 eV, against a gap of 4.57 eV in r²SCAN. The 4f electrons of Tb are held in the core. That leaves out their moments, which would scatter the carriers, and their levels, which may lie in the gap and trap them.", "Within 0.3 eV of their bottom, the conduction bands have minima at a point near k = (0.35, 0.5, 0.36) (2 valleys). Here k is in the reciprocal axes of the conventional cell. Valleys with a barrier of under 15 meV between them count as one.", "These bands leave out spin–orbit coupling, which our DFT code can't give with the PAW files that we made to hold 4f in the core. It would change the coefficient wherever it splits or moves a band's edge. In VASP's r²SCAN, the bands have a gap of 4.51 eV with it, and a gap of 4.56 eV without.", "The highest power factor is sought among the dopings of 10¹⁷ to 10²¹ per cm³ that give the coefficient the carriers' own sign, and leave the Fermi level within 0.5 eV of the gap. At 900 K it is still rising at one of those limits."]}, "run_times": {"this_property": ["Our DFT code, r²SCAN single point with band energies, 3 runs (12 atoms, 72 k-points): from 13 s (bands at 17 k-points) to 24 s (bands at 87 k-points) on 4 vCPUs (Intel Xeon), summing to 51 s.", "Our DFT code, r²SCAN single point with band energies (12 atoms, 72 k-points, bands at 176 k-points): 6 s on 16 vCPUs (AMD EPYC).", "Gaussian-process model of a hybrid's correction to the bands, 3 runs: 2 to 3 s each on 4 vCPUs (AMD EPYC), summing to 7 s.", "Our DFT code, HSE06 single point with band energies, 2 runs (12 atoms, 40 k-points, light settings): 1.7 min (bands at 28 k-points) and 2.5 min (bands at 20 k-points) on 16 vCPUs.", "BoltzTraP2, band interpolation and Boltzmann transport (12 atoms, 11 bands, 242 irreducible k-points): 9 s on 4 vCPUs (AMD EPYC).", "BoltzTraP2, band interpolation and search for valleys (12 atoms, 11 bands, 242 irreducible k-points): 4 s on 4 vCPUs (AMD EPYC).", "Together these used 72 vCPU-minutes."]}}